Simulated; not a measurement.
{"formula": "Ti2FeNiSb2", "space_group": "R3m", "property": "spin–orbit splittings at the band edges", "method": {"name": "r²SCAN with spin–orbit coupling", "program": "dft", "known_error": "In our tests on 11 semiconductors with no atom heavier than tellurium, r²SCAN's split-off energies were typically 5% under the measured ones (in Carrier and Wei, arXiv:cond-mat/0403409), while its gaps are usually too narrow, and its spin splittings have had only one test against measurement (Sakano et al., arXiv:1205.3005)."}, "notes": ["The bands, and so the gap, were made self-consistent with spin–orbit coupling, with no atom moved.", "Coordinates of k are in the reciprocal axes of the conventional cell."], "caution": "The crystal's structure or ground state is in some doubt; see the notes after the results.", "values": {"r²SCAN_gap_without_the_coupling_eV": 1.09, "r²SCAN_gap_with_the_coupling_eV": 1.09, "valence_top_at": "zone-boundary point k = (0, 0.5, 1)", "conduction_bottom_at": "near k = (0, 0.31, 1.44)", "valence_spin_splitting_meV": 0, "valence_spin_splitting_coefficient_α_eV_Å": 0.08, "conduction_spin_splitting_meV": 14}, "structure": {"cell": {"a": 4.176, "c": 20.228}, "sites": [["Ti", "3a", 0, 0, 0], ["Ti", "3a", 0, 0, 0.4927], ["Fe", "3a", 0, 0, 0.1182], ["Ni", "3a", 0, 0, 0.6221], ["Sb", "3a", 0, 0, 0.2447], ["Sb", "3a", 0, 0, 0.7483]], "relaxed_in": "r²SCAN", "starting_structure": "a calculated one from the Materials Project"}, "ground_state": {"method": "r²SCAN", "program": "dft", "energy_above_hull_meV_per_atom": 0, "magnetic_order": "none"}, "notes_on_the_results": {"notes": ["Without the coupling, neither edge is a threefold level that lies clear of the other bands, so no split-off energy is given.", "Spins at the valence edge: the band's two branches lie within 1 meV of each other. Near the zone-boundary point k = (0, 0.5, 1) they part by 2αk, with a linear coefficient α of 0.08 eV Å along [1 0 0] and next to nothing across it. The spins keep mostly to one axis, roughly along [1 2 −1]. Their component along it makes up 98% of their squared length, with each direction of k weighted by its splitting squared. The points that are equivalent to it, or nearly, have other axes, and over them all the share is 84%. Rashba's pattern makes up 56% of the spins' squared length, with the same weights.", "Spins at the conduction edge: the band's two branches lie 14 meV apart. The edge is a valley away from the k-points at which time reversal makes them meet, so it has no linear coefficient. Of such points the band comes nearest to the edge at the zone-boundary point k = (0.5, 0, 0.5), 131 meV higher, near which its branches part by 2αk, with α of 0.12 eV Å along [2 1 −2], 0.08 along [0 1 0], and next to nothing at right angles to both.", "The remaining notes are on the crystal's structure and ground state.", "Without spin–orbit coupling, a narrow gap in r²SCAN of a compound of Sb, Te, Hg or Tl can be too wide as well as too narrow."]}, "run_times": {"this_property": ["r²SCAN+SOC single point with band energies (6 atoms, 108 k-points, with a search for the band edges over many further k-points): 13 s on 16 vCPUs (AMD EPYC)."]}}